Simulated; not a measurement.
{"material": "amorphous Si₀.₆Sc₀.₄O₁.₈ on GaN", "family": "amorphous insulators on GaN and silicon carbide", "design": {"channel": "GaN", "host": "Si", "guest": "Sc", "share": 0.4, "nitrogen": 0}, "what": "one periodic stack of amorphous Si₀.₆Sc₀.₄O₁.₈ and GaN(0001), with two interfaces", "formula": "Ga120Sc16H18N120O81Si24", "method": "Quenched from the melt with the learned potential PET-MAD, and partly relaxed in r²SCAN with the channel's inner planes held. The barriers use this stack's line-up, HSE06 edges for the channel, and dielectric-dependent PBE0 edges for the vibrating glass. The channel is two mirrored halves, whose backs are capped with hydrogen and face each other across a gap.", "check_against_measurements": {"summary": "Barriers for holes were compared with 18 photoemission values from three groups, mostly of simple oxides on GaN. A change of insulator within one group's values was 0.63 eV off, against 1.03 eV for predicting no change, but among the metal oxides alone it was hardly better than predicting no change. Barriers for electrons failed the same check (1.6 eV off, no better than no change), and oxynitrides, the interface's own dipole and the other properties are unchecked.", "properties": {"barrier for holes": {"bar": "missed, with an error in a change of 0.63 eV, where 0.5 was allowed and predicting no change gives 1.03", "least_change_taken_as_resolved": "0.65 eV"}}, "failed": {"barrier for electrons": "an error in a change of 1.63 eV, against a bar of 0.50 and 1.60 for predicting no change"}}, "known_limit": "Against 12 measured cases on GaN and SiC, ten of this method's conduction edges were within about 0.8 eV, as often high as low. MgO's was about 3 eV too low, and that of an oxide of Al and Ti 1.5 eV too high. So a change in the barrier for electrons between insulators was no better than predicting none.", "caveats": ["By our own rule, a cell is partly crystallised if its cations' strongest Bragg peak is over half a perfect crystal's. Glassy ones have 0.15 to 0.4 of it, and some lie between.", "The hybrid's gaps of these glasses can miss those of real films by about 2 eV either way. Silica's is 9.9 eV against a measured 8.9 (Afanas'ev and Stesmans, 2000), and MgO's barriers on GaN are 2.3 eV for holes and 0.1 for electrons, against a measured 1.2 and 2.8 (Supardan and colleagues, 2019)."], "against_photoemission": "This very pair wasn't compared. In the check's SiO₂ on GaN, the barrier for holes is within 0.1 eV of the median of 2 series of measurements (whose values span 1.2 eV). This design may miss by another amount.", "quench_ps": 13.8, "partly_crystallised": false, "strongest_bragg_peak_of_the_cations": 0.257, "barriers_ev": {"electrons": 3.079, "holes": 1.62}, "r2scan_gap_at_one_k_point_ev": 2.34, "largest_force_left_ev_angstrom": 0.054, "structure_from_learned_potential": {"lattice_angstrom": [[9.567, 5.524, 0.0], [-9.567, 5.524, 0.0], [0.0, 0.0, 46.181]], "sites_fractional": [["Ga", 0.9989, 0.5028, 0.6055], ["Ga", 0.1623, 0.8304, 0.6084], ["Ga", 0.9902, 0.9944, 0.6071], ["Ga", 0.1428, 0.3211, 0.6072], ["Ga", 0.3259, 0.663, 0.6066], ["Ga", 0.3313, 0.1686, 0.6082], ["Ga", 0.49, 0.4973, 0.6074], ["Ga", 0.6581, 0.8291, 0.6056], ["Ga", 0.4946, 0.9969, 0.6075], ["Ga", 0.6624, 0.3307, 0.6097], ["Ga", 0.8249, 0.6642, 0.6083], ["Ga", 0.8483, 0.1722, 0.6071], ["N", 0.1652, 0.6695, 0.5918], ["N", 0.3287, 0.0001, 0.5944], ["N", 0.1605, 0.1616, 0.5945], ["N", 0.3179, 0.4906, 0.5947], ["N", 0.4936, 0.8299, 0.5933], ["N", 0.4984, 0.3326, 0.5937], ["N", 0.66, 0.6638, 0.5928], ["N", 0.8258, 0.9969, 0.5929], ["N", 0.6701, 0.1656, 0.5963], ["N", 0.8271, 0.4992, 0.5952], ["N", 0.9943, 0.8292, 0.5944], ["N", 0.9939, 0.3394, 0.59], ["Ga", 0.1667, 0.6673, 0.5507], ["Ga", 0.3321, 0.9998, 0.5519], ["Ga", 0.1664, 0.166, 0.5517], ["Ga", 0.331, 0.4986, 0.5518], ["Ga", 0.4991, 0.8329, 0.551], ["Ga", 0.5002, 0.3333, 0.5517], ["Ga", 0.6662, 0.6661, 0.5511], ["Ga", 0.8325, 0.9999, 0.5509], ["Ga", 0.6679, 0.1672, 0.5525], ["Ga", 0.8322, 0.4998, 0.552], ["Ga", 0.9995, 0.8324, 0.5518], ["Ga", 0.9997, 0.3342, 0.5495], ["N", 0.0, 0.5, 0.5375], ["N", 0.1667, 0.8333, 0.5375], ["N", 0.0, 0.0, 0.5375], ["N", 0.1667, 0.3333, 0.5375], ["N", 0.3333, 0.6667, 0.5375], ["N", 0.3333, 0.1667, 0.5375], ["N", 0.5, 0.5, 0.5375], ["N", 0.6667, 0.8333, 0.5375], ["N", 0.5, 0.0, 0.5375], ["N", 0.6667, 0.3333, 0.5375], ["N", 0.8333, 0.6667, 0.5375], ["N", 0.8333, 0.1667, 0.5375], ["Ga", 0.0, 0.5, 0.4951], ["Ga", 0.1667, 0.8333, 0.4951], ["Ga", 0.0, 0.0, 0.4951], ["Ga", 0.1667, 0.3333, 0.4951], ["Ga", 0.3333, 0.6667, 0.4951], ["Ga", 0.3333, 0.1667, 0.4951], ["Ga", 0.5, 0.5, 0.4951], ["Ga", 0.6667, 0.8333, 0.4951], ["Ga", 0.5, 0.0, 0.4951], ["Ga", 0.6667, 0.3333, 0.4951], ["Ga", 0.8333, 0.6667, 0.4951], ["Ga", 0.8333, 0.1667, 0.4951], ["N", 0.1667, 0.6667, 0.4812], ["N", 0.3333, 1.0, 0.4812], ["N", 0.1667, 0.1667, 0.4812], ["N", 0.3333, 0.5, 0.4812], ["N", 0.5, 0.8333, 0.4812], ["N", 0.5, 0.3333, 0.4812], ["N", 0.6667, 0.6667, 0.4812], ["N", 0.8333, 1.0, 0.4812], ["N", 0.6667, 0.1667, 0.4812], ["N", 0.8333, 0.5, 0.4812], ["N", 0.0, 0.8333, 0.4812], ["N", 1.0, 0.3333, 0.4812], ["Ga", 0.1667, 0.6667, 0.4388], ["Ga", 0.3333, 1.0, 0.4388], ["Ga", 0.1667, 0.1667, 0.4388], ["Ga", 0.3333, 0.5, 0.4388], ["Ga", 0.5, 0.8333, 0.4388], ["Ga", 0.5, 0.3333, 0.4388], ["Ga", 0.6667, 0.6667, 0.4388], ["Ga", 0.8333, 1.0, 0.4388], ["Ga", 0.6667, 0.1667, 0.4388], ["Ga", 0.8333, 0.5, 0.4388], ["Ga", 0.0, 0.8333, 0.4388], ["Ga", 1.0, 0.3333, 0.4388], ["N", 0.0, 0.5, 0.425], ["N", 0.1667, 0.8333, 0.425], ["N", 0.0, 0.0, 0.425], ["N", 0.1667, 0.3333, 0.425], ["N", 0.3333, 0.6667, 0.425], ["N", 0.3333, 0.1667, 0.425], ["N", 0.5, 0.5, 0.425], ["N", 0.6667, 0.8333, 0.425], ["N", 0.5, 0.0, 0.425], ["N", 0.6667, 0.3333, 0.425], ["N", 0.8333, 0.6667, 0.425], ["N", 0.8333, 0.1667, 0.425], ["Ga", 0.0, 0.5, 0.3826], ["Ga", 0.1667, 0.8333, 0.3826], ["Ga", 0.0, 0.0, 0.3826], ["Ga", 0.1667, 0.3333, 0.3826], ["Ga", 0.3333, 0.6667, 0.3826], ["Ga", 0.3333, 0.1667, 0.3826], ["Ga", 0.5, 0.5, 0.3826], ["Ga", 0.6667, 0.8333, 0.3826], ["Ga", 0.5, 0.0, 0.3826], ["Ga", 0.6667, 0.3333, 0.3826], ["Ga", 0.8333, 0.6667, 0.3826], ["Ga", 0.8333, 0.1667, 0.3826], ["N", 0.1667, 0.6667, 0.3687], ["N", 0.3333, 1.0, 0.3687], ["N", 0.1667, 0.1667, 0.3687], ["N", 0.3333, 0.5, 0.3687], ["N", 0.5, 0.8333, 0.3687], ["N", 0.5, 0.3333, 0.3687], ["N", 0.6667, 0.6667, 0.3687], ["N", 0.8333, 1.0, 0.3687], ["N", 0.6667, 0.1667, 0.3687], ["N", 0.8333, 0.5, 0.3687], ["N", 0.0, 0.8333, 0.3687], ["N", 1.0, 0.3333, 0.3687], ["H", 0.3333, 1.0, 0.3467], ["H", 0.1667, 0.1667, 0.3467], ["H", 0.3333, 0.5, 0.3467], ["H", 0.5, 0.8333, 0.3467], ["H", 0.6667, 0.6667, 0.3467], ["H", 0.6667, 0.1667, 0.3467], ["H", 0.8333, 0.5, 0.3467], ["H", 0.0, 0.8333, 0.3467], ["H", 1.0, 0.3333, 0.3467], ["Ga", 0.0038, 0.4973, 0.9983], ["Ga", 0.1717, 0.8336, 0.9989], ["Ga", 0.9922, 0.9885, 0.9992], ["Ga", 0.1699, 0.3268, 0.9999], ["Ga", 0.3381, 0.6641, 0.0059], ["Ga", 0.3341, 0.1647, 0.0008], ["Ga", 0.5169, 0.4974, 0.9973], ["Ga", 0.6628, 0.8242, 0.9998], ["Ga", 0.5044, 0.9998, 0.0011], ["Ga", 0.6716, 0.3276, 0.0023], ["Ga", 0.8431, 0.6649, 0.0019], ["Ga", 0.837, 0.1635, 0.0018], ["N", 0.1699, 0.6635, 0.0139], ["N", 0.3371, 0.9998, 0.0135], ["N", 0.1613, 0.1579, 0.0135], ["N", 0.3429, 0.4958, 0.0112], ["N", 0.5004, 0.8317, 0.0151], ["N", 0.5042, 0.3298, 0.0143], ["N", 0.6731, 0.6612, 0.0148], ["N", 0.8289, 0.9925, 0.014], ["N", 0.6708, 0.1641, 0.016], ["N", 0.8387, 0.4944, 0.0142], ["N", 0.0069, 0.8335, 0.0149], ["N", 0.0072, 0.3331, 0.0135], ["Ga", 0.1655, 0.6665, 0.0564], ["Ga", 0.3336, 0.9998, 0.0559], ["Ga", 0.1652, 0.1645, 0.0559], ["Ga", 0.3351, 0.498, 0.0561], ["Ga", 0.5016, 0.8347, 0.0572], ["Ga", 0.5007, 0.3333, 0.0563], ["Ga", 0.6673, 0.6656, 0.0562], ["Ga", 0.8328, 0.9986, 0.0561], ["Ga", 0.6672, 0.1666, 0.0572], ["Ga", 0.8341, 0.4993, 0.0564], ["Ga", 0.0011, 0.834, 0.0564], ["Ga", 0.0009, 0.334, 0.0559], ["N", 0.0, 0.5, 0.0701], ["N", 0.1667, 0.8333, 0.0701], ["N", 0.0, 0.0, 0.0701], ["N", 0.1667, 0.3333, 0.0701], ["N", 0.3333, 0.6667, 0.0701], ["N", 0.3333, 0.1667, 0.0701], ["N", 0.5, 0.5, 0.0701], ["N", 0.6667, 0.8333, 0.0701], ["N", 0.5, 0.0, 0.0701], ["N", 0.6667, 0.3333, 0.0701], ["N", 0.8333, 0.6667, 0.0701], ["N", 0.8333, 0.1667, 0.0701], ["Ga", 0.0, 0.5, 0.1125], ["Ga", 0.1667, 0.8333, 0.1125], ["Ga", 0.0, 0.0, 0.1125], ["Ga", 0.1667, 0.3333, 0.1125], ["Ga", 0.3333, 0.6667, 0.1125], ["Ga", 0.3333, 0.1667, 0.1125], ["Ga", 0.5, 0.5, 0.1125], ["Ga", 0.6667, 0.8333, 0.1125], ["Ga", 0.5, 0.0, 0.1125], ["Ga", 0.6667, 0.3333, 0.1125], ["Ga", 0.8333, 0.6667, 0.1125], ["Ga", 0.8333, 0.1667, 0.1125], ["N", 0.1667, 0.6667, 0.1263], ["N", 0.3333, 1.0, 0.1263], ["N", 0.1667, 0.1667, 0.1263], ["N", 0.3333, 0.5, 0.1263], ["N", 0.5, 0.8333, 0.1263], ["N", 0.5, 0.3333, 0.1263], ["N", 0.6667, 0.6667, 0.1263], ["N", 0.8333, 1.0, 0.1263], ["N", 0.6667, 0.1667, 0.1263], ["N", 0.8333, 0.5, 0.1263], ["N", 0.0, 0.8333, 0.1263], ["N", 1.0, 0.3333, 0.1263], ["Ga", 0.1667, 0.6667, 0.1687], ["Ga", 0.3333, 1.0, 0.1687], ["Ga", 0.1667, 0.1667, 0.1687], ["Ga", 0.3333, 0.5, 0.1687], ["Ga", 0.5, 0.8333, 0.1687], ["Ga", 0.5, 0.3333, 0.1687], ["Ga", 0.6667, 0.6667, 0.1687], ["Ga", 0.8333, 1.0, 0.1687], ["Ga", 0.6667, 0.1667, 0.1687], ["Ga", 0.8333, 0.5, 0.1687], ["Ga", 0.0, 0.8333, 0.1687], ["Ga", 1.0, 0.3333, 0.1687], ["N", 0.0, 0.5, 0.1826], ["N", 0.1667, 0.8333, 0.1826], ["N", 0.0, 0.0, 0.1826], ["N", 0.1667, 0.3333, 0.1826], ["N", 0.3333, 0.6667, 0.1826], ["N", 0.3333, 0.1667, 0.1826], ["N", 0.5, 0.5, 0.1826], ["N", 0.6667, 0.8333, 0.1826], ["N", 0.5, 0.0, 0.1826], ["N", 0.6667, 0.3333, 0.1826], ["N", 0.8333, 0.6667, 0.1826], ["N", 0.8333, 0.1667, 0.1826], ["Ga", 0.0, 0.5, 0.225], ["Ga", 0.1667, 0.8333, 0.225], ["Ga", 0.0, 0.0, 0.225], ["Ga", 0.1667, 0.3333, 0.225], ["Ga", 0.3333, 0.6667, 0.225], ["Ga", 0.3333, 0.1667, 0.225], ["Ga", 0.5, 0.5, 0.225], ["Ga", 0.6667, 0.8333, 0.225], ["Ga", 0.5, 0.0, 0.225], ["Ga", 0.6667, 0.3333, 0.225], ["Ga", 0.8333, 0.6667, 0.225], ["Ga", 0.8333, 0.1667, 0.225], ["N", 0.1667, 0.6667, 0.2388], ["N", 0.3333, 1.0, 0.2388], ["N", 0.1667, 0.1667, 0.2388], ["N", 0.3333, 0.5, 0.2388], ["N", 0.5, 0.8333, 0.2388], ["N", 0.5, 0.3333, 0.2388], ["N", 0.6667, 0.6667, 0.2388], ["N", 0.8333, 1.0, 0.2388], ["N", 0.6667, 0.1667, 0.2388], ["N", 0.8333, 0.5, 0.2388], ["N", 0.0, 0.8333, 0.2388], ["N", 1.0, 0.3333, 0.2388], ["H", 0.3333, 1.0, 0.2609], ["H", 0.1667, 0.1667, 0.2609], ["H", 0.3333, 0.5, 0.2609], ["H", 0.5, 0.8333, 0.2609], ["H", 0.6667, 0.6667, 0.2609], ["H", 0.6667, 0.1667, 0.2609], ["H", 0.8333, 0.5, 0.2609], ["H", 0.0, 0.8333, 0.2609], ["H", 1.0, 0.3333, 0.2609], ["O", 0.1357, 0.1095, 0.9244], ["Sc", 0.024, 0.6896, 0.9376], ["O", 0.7675, 0.4959, 0.8056], ["O", 0.1566, 0.6322, 0.6919], ["O", 0.4845, 0.5101, 0.6461], ["O", 0.6611, 0.5297, 0.7641], ["O", 0.3346, 0.2932, 0.8161], ["O", 0.7908, 0.8349, 0.8573], ["O", 0.7524, 0.2906, 0.8741], ["O", 0.3282, 0.4364, 0.8619], ["O", 0.4371, 0.2172, 0.7691], ["O", 0.7405, 0.4923, 0.9177], ["Si", 0.8074, 0.1967, 0.8899], ["Si", 0.6977, 0.5521, 0.8882], ["Si", 0.3277, 0.8905, 0.8504], ["O", 0.2366, 0.0364, 0.7398], ["O", 0.9768, 0.8336, 0.9139], ["O", 0.9564, 0.284, 0.9045], ["Sc", 0.0726, 0.8734, 0.7623], ["Sc", 0.5318, 0.204, 0.8753], ["O", 0.6698, 0.1909, 0.7166], ["Si", 0.2428, 0.5811, 0.7116], ["O", 0.618, 0.8825, 0.8103], ["Si", 0.2682, 0.1533, 0.7646], ["O", 0.547, 0.0168, 0.9629], ["O", 0.6633, 0.6645, 0.9016], ["Si", 0.3809, 0.3525, 0.8822], ["Si", 0.8138, 0.6184, 0.7818], ["Sc", 0.5787, 0.1476, 0.6743], ["O", 0.1991, 0.5841, 0.7449], ["Si", 0.8013, 0.8811, 0.7275], ["O", 0.2951, 0.7375, 0.8612], ["Sc", 0.2004, 0.0938, 0.836], ["O", 0.1772, 0.3219, 0.9589], ["O", 0.4342, 0.0056, 0.8719], ["O", 0.9333, 0.3565, 0.8123], ["O", 0.5331, 0.9896, 0.7672], ["O", 0.6026, 0.7478, 0.9647], ["O", 0.7044, 0.0501, 0.6768], ["Si", 0.2282, 0.6904, 0.7713], ["O", 0.8193, 0.5967, 0.8642], ["O", 0.1415, 0.7869, 0.6473], ["O", 0.6623, 0.5544, 0.7063], ["O", 0.9329, 0.9491, 0.9609], ["Sc", 0.4965, 0.8411, 0.6713], ["O", 0.1812, 0.8996, 0.8473], ["O", 0.8252, 0.755, 0.7977], ["O", 0.4109, 0.6825, 0.7057], ["O", 0.7285, 0.9809, 0.7309], ["O", 0.0395, 0.5087, 0.6437], ["Sc", 0.4305, 0.051, 0.7368], ["Sc", 0.8057, 0.3938, 0.8362], ["O", 0.8326, 0.182, 0.9626], ["Sc", 0.9886, 0.7967, 0.8704], ["O", 0.1709, 0.8247, 0.9603], ["O", 0.6508, 0.8126, 0.6471], ["Sc", 0.5442, 0.3627, 0.801], ["Si", 0.6049, 0.574, 0.7359], ["O", 0.5763, 0.4743, 0.959], ["O", 0.9402, 0.9214, 0.7431], ["O", 0.1968, 0.5551, 0.9059], ["Si", 0.3088, 0.372, 0.7234], ["Si", 0.1571, 0.6549, 0.6572], ["O", 0.6522, 0.3274, 0.6504], ["Sc", 0.5955, 0.4647, 0.6686], ["O", 0.3951, 0.7376, 0.7794], ["Si", 0.0879, 0.4792, 0.8188], ["O", 0.9281, 0.1976, 0.7068], ["Sc", 0.677, 0.751, 0.822], ["Sc", 0.984, 0.1219, 0.6741], ["O", 0.5116, 0.2506, 0.9175], ["Si", 0.984, 0.9738, 0.9277], ["Si", 0.6132, 0.373, 0.9382], ["O", 0.3402, 0.2109, 0.963], ["O", 0.9472, 0.6663, 0.7622], ["Si", 0.7909, 0.8109, 0.6591], ["O", 0.229, 0.2626, 0.7495], ["O", 0.0632, 0.5129, 0.8528], ["O", 0.8709, 0.9863, 0.9073], ["O", 0.4039, 0.1156, 0.6951], ["O", 0.3296, 0.1966, 0.8703], ["O", 0.3939, 0.9186, 0.8179], ["O", 0.1326, 0.6193, 0.7995], ["Si", 0.3485, 0.4405, 0.8267], ["O", 0.5095, 0.5495, 0.8174], ["O", 0.9992, 0.2157, 0.6361], ["Si", 0.1601, 0.6206, 0.8789], ["O", 0.8104, 0.0908, 0.8653], ["O", 0.0214, 0.5128, 0.9586], ["O", 0.2107, 0.4215, 0.7074], ["O", 0.1458, 0.1113, 0.6859], ["O", 0.5508, 0.4244, 0.8757], ["O", 0.6772, 0.2966, 0.9601], ["Si", 0.6828, 0.1442, 0.949], ["Si", 0.2537, 0.2468, 0.9406], ["O", 0.0721, 0.691, 0.892], ["O", 0.219, 0.4535, 0.8145], ["O", 0.8104, 0.8598, 0.6928], ["O", 0.8623, 0.6668, 0.9629], ["O", 0.4387, 0.4995, 0.7405], ["O", 0.3839, 0.3302, 0.6975], ["O", 0.5906, 0.2713, 0.8314], ["O", 0.9287, 0.9443, 0.6455], ["O", 0.6583, 0.7427, 0.7404], ["O", 0.6852, 0.1225, 0.9147], ["Sc", 0.7122, 0.6914, 0.9425], ["O", 0.3365, 0.3611, 0.9152], ["Si", 0.873, 0.9887, 0.8716], ["Si", 0.3079, 0.1737, 0.6808], ["Si", 0.7626, 0.1188, 0.7093], ["O", 0.1663, 0.0542, 0.7911], ["O", 0.3176, 0.6883, 0.6469], ["O", 0.3522, 0.1966, 0.6473], ["Si", 0.4929, 0.894, 0.7962], ["Sc", 0.0812, 0.4068, 0.9327], ["O", 0.4675, 0.9258, 0.7097], ["Sc", 0.5136, 0.8257, 0.739], ["O", 0.0303, 0.0295, 0.8602], ["O", 0.7842, 0.6656, 0.6494], ["O", 0.4807, 0.983, 0.647], ["O", 0.2379, 0.8327, 0.761]]}, "structure_after_r2scan": {"lattice_angstrom": [[9.567, 5.524, 0.0], [-9.567, 5.524, 0.0], [0.0, 0.0, 46.181]], "sites_fractional": [["Ga", 0.0, 0.5044, 0.6053], ["Ga", 0.164, 0.8325, 0.6084], ["Ga", 0.9944, 0.9989, 0.6071], ["Ga", 0.1471, 0.3244, 0.6072], ["Ga", 0.3271, 0.6651, 0.6068], ["Ga", 0.333, 0.1707, 0.607], ["Ga", 0.4937, 0.4994, 0.6076], ["Ga", 0.661, 0.8322, 0.6059], ["Ga", 0.4985, 0.9999, 0.6071], ["Ga", 0.6647, 0.3345, 0.6091], ["Ga", 0.8278, 0.6689, 0.6084], ["Ga", 0.8522, 0.1756, 0.6077], ["N", 0.167, 0.6714, 0.5919], ["N", 0.3312, 0.0012, 0.5944], ["N", 0.1624, 0.1643, 0.5938], ["N", 0.3216, 0.4938, 0.595], ["N", 0.4955, 0.8312, 0.5934], ["N", 0.5007, 0.3354, 0.5932], ["N", 0.6629, 0.6674, 0.5929], ["N", 0.8287, 0.0001, 0.5932], ["N", 0.6732, 0.1692, 0.5961], ["N", 0.8296, 0.5036, 0.5949], ["N", 0.997, 0.8326, 0.5944], ["N", 0.9969, 0.3419, 0.59], ["Ga", 0.167, 0.6675, 0.5507], ["Ga", 0.3324, 0.9998, 0.5518], ["Ga", 0.1663, 0.1663, 0.5515], ["Ga", 0.3313, 0.4988, 0.552], ["Ga", 0.4993, 0.8329, 0.5512], ["Ga", 0.5006, 0.3339, 0.5515], ["Ga", 0.6665, 0.6665, 0.5512], ["Ga", 0.8327, 0.0003, 0.5511], ["Ga", 0.6687, 0.1678, 0.5525], ["Ga", 0.8325, 0.5005, 0.552], ["Ga", 0.9997, 0.8328, 0.5519], ["Ga", 0.9998, 0.3344, 0.5496], ["N", 0.0, 0.5, 0.5375], ["N", 0.1667, 0.8333, 0.5375], ["N", 0.0, 0.0, 0.5375], ["N", 0.1667, 0.3333, 0.5375], ["N", 0.3333, 0.6667, 0.5375], ["N", 0.3333, 0.1667, 0.5375], ["N", 0.5, 0.5, 0.5375], ["N", 0.6667, 0.8333, 0.5375], ["N", 0.5, 0.0, 0.5375], ["N", 0.6667, 0.3333, 0.5375], ["N", 0.8333, 0.6667, 0.5375], ["N", 0.8333, 0.1667, 0.5375], ["Ga", 0.0, 0.5, 0.4951], ["Ga", 0.1667, 0.8333, 0.4951], ["Ga", 0.0, 0.0, 0.4951], ["Ga", 0.1667, 0.3333, 0.4951], ["Ga", 0.3333, 0.6667, 0.4951], ["Ga", 0.3333, 0.1667, 0.4951], ["Ga", 0.5, 0.5, 0.4951], ["Ga", 0.6667, 0.8333, 0.4951], ["Ga", 0.5, 0.0, 0.4951], ["Ga", 0.6667, 0.3333, 0.4951], ["Ga", 0.8333, 0.6667, 0.4951], ["Ga", 0.8333, 0.1667, 0.4951], ["N", 0.1667, 0.6667, 0.4812], ["N", 0.3333, 1.0, 0.4812], ["N", 0.1667, 0.1667, 0.4812], ["N", 0.3333, 0.5, 0.4812], ["N", 0.5, 0.8333, 0.4812], ["N", 0.5, 0.3333, 0.4812], ["N", 0.6667, 0.6667, 0.4812], ["N", 0.8333, 1.0, 0.4812], ["N", 0.6667, 0.1667, 0.4812], ["N", 0.8333, 0.5, 0.4812], ["N", 0.0, 0.8333, 0.4812], ["N", 1.0, 0.3333, 0.4812], ["Ga", 0.1667, 0.6667, 0.4388], ["Ga", 0.3333, 1.0, 0.4388], ["Ga", 0.1667, 0.1667, 0.4388], ["Ga", 0.3333, 0.5, 0.4388], ["Ga", 0.5, 0.8333, 0.4388], ["Ga", 0.5, 0.3333, 0.4388], ["Ga", 0.6667, 0.6667, 0.4388], ["Ga", 0.8333, 1.0, 0.4388], ["Ga", 0.6667, 0.1667, 0.4388], ["Ga", 0.8333, 0.5, 0.4388], ["Ga", 0.0, 0.8333, 0.4388], ["Ga", 1.0, 0.3333, 0.4388], ["N", 0.0, 0.5, 0.425], ["N", 0.1667, 0.8333, 0.425], ["N", 0.0, 0.0, 0.425], ["N", 0.1667, 0.3333, 0.425], ["N", 0.3333, 0.6667, 0.425], ["N", 0.3333, 0.1667, 0.425], ["N", 0.5, 0.5, 0.425], ["N", 0.6667, 0.8333, 0.425], ["N", 0.5, 0.0, 0.425], ["N", 0.6667, 0.3333, 0.425], ["N", 0.8333, 0.6667, 0.425], ["N", 0.8333, 0.1667, 0.425], ["Ga", 0.0, 0.5, 0.3826], ["Ga", 0.1667, 0.8333, 0.3826], ["Ga", 0.0, 0.0, 0.3826], ["Ga", 0.1667, 0.3333, 0.3826], ["Ga", 0.3333, 0.6667, 0.3826], ["Ga", 0.3333, 0.1667, 0.3826], ["Ga", 0.5, 0.5, 0.3826], ["Ga", 0.6667, 0.8333, 0.3826], ["Ga", 0.5, 0.0, 0.3826], ["Ga", 0.6667, 0.3333, 0.3826], ["Ga", 0.8333, 0.6667, 0.3826], ["Ga", 0.8333, 0.1667, 0.3826], ["N", 0.1667, 0.6667, 0.3687], ["N", 0.3333, 1.0, 0.3687], ["N", 0.1667, 0.1667, 0.3687], ["N", 0.3333, 0.5, 0.3687], ["N", 0.5, 0.8333, 0.3687], ["N", 0.5, 0.3333, 0.3687], ["N", 0.6667, 0.6667, 0.3687], ["N", 0.8333, 1.0, 0.3687], ["N", 0.6667, 0.1667, 0.3687], ["N", 0.8333, 0.5, 0.3687], ["N", 0.0, 0.8333, 0.3687], ["N", 1.0, 0.3333, 0.3687], ["H", 0.3333, 1.0, 0.3467], ["H", 0.1667, 0.1667, 0.3467], ["H", 0.3333, 0.5, 0.3467], ["H", 0.5, 0.8333, 0.3467], ["H", 0.6667, 0.6667, 0.3467], ["H", 0.6667, 0.1667, 0.3467], ["H", 0.8333, 0.5, 0.3467], ["H", 0.0, 0.8333, 0.3467], ["H", 1.0, 0.3333, 0.3467], ["Ga", 0.004, 0.4993, 0.9977], ["Ga", 0.1694, 0.8356, 0.9989], ["Ga", 0.9919, 0.9915, 0.9989], ["Ga", 0.166, 0.326, 0.9993], ["Ga", 0.3367, 0.666, 0.0057], ["Ga", 0.335, 0.1688, 0.0012], ["Ga", 0.5132, 0.4966, 0.9975], ["Ga", 0.6644, 0.8281, 0.9994], ["Ga", 0.5016, 0.001, 0.0011], ["Ga", 0.6707, 0.3302, 0.0023], ["Ga", 0.8401, 0.6661, 0.0016], ["Ga", 0.8339, 0.1646, 0.0012], ["N", 0.169, 0.6657, 0.0138], ["N", 0.335, 0.0018, 0.0136], ["N", 0.1613, 0.1597, 0.0135], ["N", 0.3396, 0.4963, 0.0109], ["N", 0.5003, 0.8335, 0.0146], ["N", 0.5056, 0.3326, 0.0149], ["N", 0.6701, 0.6628, 0.0144], ["N", 0.8297, 0.9962, 0.014], ["N", 0.6688, 0.1658, 0.0159], ["N", 0.8387, 0.4966, 0.0138], ["N", 0.0042, 0.8349, 0.0146], ["N", 0.0049, 0.3339, 0.0131], ["Ga", 0.1652, 0.6667, 0.0563], ["Ga", 0.3332, 0.0001, 0.0559], ["Ga", 0.1649, 0.1647, 0.0559], ["Ga", 0.3347, 0.4979, 0.0558], ["Ga", 0.5018, 0.835, 0.0569], ["Ga", 0.5012, 0.3338, 0.0565], ["Ga", 0.6671, 0.666, 0.056], ["Ga", 0.833, 0.9993, 0.056], ["Ga", 0.6671, 0.1668, 0.0571], ["Ga", 0.8343, 0.4997, 0.0561], ["Ga", 0.0007, 0.8343, 0.0562], ["Ga", 0.0005, 0.334, 0.0556], ["N", 0.0, 0.5, 0.0701], ["N", 0.1667, 0.8333, 0.0701], ["N", 0.0, 0.0, 0.0701], ["N", 0.1667, 0.3333, 0.0701], ["N", 0.3333, 0.6667, 0.0701], ["N", 0.3333, 0.1667, 0.0701], ["N", 0.5, 0.5, 0.0701], ["N", 0.6667, 0.8333, 0.0701], ["N", 0.5, 0.0, 0.0701], ["N", 0.6667, 0.3333, 0.0701], ["N", 0.8333, 0.6667, 0.0701], ["N", 0.8333, 0.1667, 0.0701], ["Ga", 0.0, 0.5, 0.1125], ["Ga", 0.1667, 0.8333, 0.1125], ["Ga", 0.0, 0.0, 0.1125], ["Ga", 0.1667, 0.3333, 0.1125], ["Ga", 0.3333, 0.6667, 0.1125], ["Ga", 0.3333, 0.1667, 0.1125], ["Ga", 0.5, 0.5, 0.1125], ["Ga", 0.6667, 0.8333, 0.1125], ["Ga", 0.5, 0.0, 0.1125], ["Ga", 0.6667, 0.3333, 0.1125], ["Ga", 0.8333, 0.6667, 0.1125], ["Ga", 0.8333, 0.1667, 0.1125], ["N", 0.1667, 0.6667, 0.1263], ["N", 0.3333, 1.0, 0.1263], ["N", 0.1667, 0.1667, 0.1263], ["N", 0.3333, 0.5, 0.1263], ["N", 0.5, 0.8333, 0.1263], ["N", 0.5, 0.3333, 0.1263], ["N", 0.6667, 0.6667, 0.1263], ["N", 0.8333, 1.0, 0.1263], ["N", 0.6667, 0.1667, 0.1263], ["N", 0.8333, 0.5, 0.1263], ["N", 0.0, 0.8333, 0.1263], ["N", 1.0, 0.3333, 0.1263], ["Ga", 0.1667, 0.6667, 0.1687], ["Ga", 0.3333, 1.0, 0.1687], ["Ga", 0.1667, 0.1667, 0.1687], ["Ga", 0.3333, 0.5, 0.1687], ["Ga", 0.5, 0.8333, 0.1687], ["Ga", 0.5, 0.3333, 0.1687], ["Ga", 0.6667, 0.6667, 0.1687], ["Ga", 0.8333, 1.0, 0.1687], ["Ga", 0.6667, 0.1667, 0.1687], ["Ga", 0.8333, 0.5, 0.1687], ["Ga", 0.0, 0.8333, 0.1687], ["Ga", 1.0, 0.3333, 0.1687], ["N", 0.0, 0.5, 0.1826], ["N", 0.1667, 0.8333, 0.1826], ["N", 0.0, 0.0, 0.1826], ["N", 0.1667, 0.3333, 0.1826], ["N", 0.3333, 0.6667, 0.1826], ["N", 0.3333, 0.1667, 0.1826], ["N", 0.5, 0.5, 0.1826], ["N", 0.6667, 0.8333, 0.1826], ["N", 0.5, 0.0, 0.1826], ["N", 0.6667, 0.3333, 0.1826], ["N", 0.8333, 0.6667, 0.1826], ["N", 0.8333, 0.1667, 0.1826], ["Ga", 0.0, 0.5, 0.225], ["Ga", 0.1667, 0.8333, 0.225], ["Ga", 0.0, 0.0, 0.225], ["Ga", 0.1667, 0.3333, 0.225], ["Ga", 0.3333, 0.6667, 0.225], ["Ga", 0.3333, 0.1667, 0.225], ["Ga", 0.5, 0.5, 0.225], ["Ga", 0.6667, 0.8333, 0.225], ["Ga", 0.5, 0.0, 0.225], ["Ga", 0.6667, 0.3333, 0.225], ["Ga", 0.8333, 0.6667, 0.225], ["Ga", 0.8333, 0.1667, 0.225], ["N", 0.1667, 0.6667, 0.2388], ["N", 0.3333, 1.0, 0.2388], ["N", 0.1667, 0.1667, 0.2388], ["N", 0.3333, 0.5, 0.2388], ["N", 0.5, 0.8333, 0.2388], ["N", 0.5, 0.3333, 0.2388], ["N", 0.6667, 0.6667, 0.2388], ["N", 0.8333, 1.0, 0.2388], ["N", 0.6667, 0.1667, 0.2388], ["N", 0.8333, 0.5, 0.2388], ["N", 0.0, 0.8333, 0.2388], ["N", 1.0, 0.3333, 0.2388], ["H", 0.3333, 1.0, 0.2609], ["H", 0.1667, 0.1667, 0.2609], ["H", 0.3333, 0.5, 0.2609], ["H", 0.5, 0.8333, 0.2609], ["H", 0.6667, 0.6667, 0.2609], ["H", 0.6667, 0.1667, 0.2609], ["H", 0.8333, 0.5, 0.2609], ["H", 0.0, 0.8333, 0.2609], ["H", 1.0, 0.3333, 0.2609], ["O", 0.1624, 0.0961, 0.9277], ["Sc", 0.0216, 0.6924, 0.9378], ["O", 0.7572, 0.53, 0.8095], ["O", 0.1504, 0.6309, 0.6923], ["O", 0.4982, 0.5171, 0.6461], ["O", 0.6631, 0.5534, 0.7649], ["O", 0.3319, 0.3177, 0.8146], ["O", 0.8329, 0.8775, 0.8582], ["O", 0.7329, 0.3008, 0.8738], ["O", 0.3082, 0.4446, 0.862], ["O", 0.4583, 0.2522, 0.7678], ["O", 0.7242, 0.502, 0.9173], ["Si", 0.7907, 0.211, 0.8901], ["Si", 0.6804, 0.5593, 0.888], ["Si", 0.2997, 0.9008, 0.8473], ["O", 0.2749, 0.0569, 0.7386], ["O", 0.9567, 0.8325, 0.915], ["O", 0.9395, 0.308, 0.9043], ["Sc", 0.0932, 0.8926, 0.7585], ["Sc", 0.5141, 0.215, 0.8737], ["O", 0.6925, 0.2159, 0.7165], ["Si", 0.2394, 0.5814, 0.7117], ["O", 0.5847, 0.8944, 0.8151], ["Si", 0.2895, 0.1727, 0.7622], ["O", 0.5305, 0.0254, 0.9626], ["O", 0.6594, 0.6831, 0.8996], ["Si", 0.361, 0.3597, 0.8815], ["Si", 0.8002, 0.6541, 0.7863], ["Sc", 0.6022, 0.1571, 0.6727], ["O", 0.1898, 0.5614, 0.7452], ["Si", 0.8101, 0.9003, 0.7276], ["O", 0.2736, 0.7506, 0.8586], ["Sc", 0.1933, 0.1183, 0.8323], ["O", 0.1588, 0.309, 0.9583], ["O", 0.4169, 0.019, 0.8667], ["O", 0.9133, 0.3681, 0.811], ["O", 0.524, 0.9995, 0.7669], ["O", 0.6213, 0.7744, 0.9626], ["O", 0.7487, 0.0914, 0.6761], ["Si", 0.2161, 0.6816, 0.7686], ["O", 0.802, 0.6, 0.8644], ["O", 0.1449, 0.7911, 0.6474], ["O", 0.6764, 0.5738, 0.7067], ["O", 0.9373, 0.9652, 0.9603], ["Sc", 0.4935, 0.8393, 0.6712], ["O", 0.1534, 0.9113, 0.847], ["O", 0.7781, 0.7763, 0.7995], ["O", 0.4046, 0.6994, 0.7073], ["O", 0.7419, 0.0037, 0.731], ["O", 0.0362, 0.5121, 0.6438], ["Sc", 0.4779, 0.1019, 0.7342], ["Sc", 0.7922, 0.4091, 0.8362], ["O", 0.817, 0.1821, 0.9625], ["Sc", 0.967, 0.7932, 0.8711], ["O", 0.1669, 0.8304, 0.9603], ["O", 0.6582, 0.8244, 0.6475], ["Sc", 0.5411, 0.3927, 0.8016], ["Si", 0.6126, 0.594, 0.7356], ["O", 0.5732, 0.4899, 0.9589], ["O", 0.9511, 0.9379, 0.7421], ["O", 0.1933, 0.5666, 0.9033], ["Si", 0.3214, 0.3842, 0.7205], ["Si", 0.1547, 0.6564, 0.6577], ["O", 0.6593, 0.3362, 0.6496], ["Sc", 0.6119, 0.4775, 0.6693], ["O", 0.3856, 0.7465, 0.7777], ["Si", 0.07, 0.486, 0.8175], ["O", 0.9555, 0.22, 0.7097], ["Sc", 0.6587, 0.7778, 0.8291], ["Sc", 0.9972, 0.1382, 0.6752], ["O", 0.4953, 0.2623, 0.9172], ["Si", 0.9971, 0.9864, 0.9277], ["Si", 0.5996, 0.3812, 0.9384], ["O", 0.3542, 0.2445, 0.9652], ["O", 0.9449, 0.7089, 0.771], ["Si", 0.8004, 0.8251, 0.6595], ["O", 0.2405, 0.272, 0.7459], ["O", 0.0467, 0.5226, 0.8515], ["O", 0.9284, 0.0433, 0.9044], ["O", 0.4284, 0.1363, 0.6922], ["O", 0.3152, 0.2068, 0.8689], ["O", 0.3534, 0.921, 0.8135], ["O", 0.1212, 0.6237, 0.7972], ["Si", 0.3351, 0.4579, 0.827], ["O", 0.4957, 0.5769, 0.8202], ["O", 0.0085, 0.225, 0.6365], ["Si", 0.1466, 0.6292, 0.8774], ["O", 0.7931, 0.0991, 0.8675], ["O", 0.0286, 0.5189, 0.958], ["O", 0.2264, 0.4328, 0.7028], ["O", 0.161, 0.1249, 0.6866], ["O", 0.5316, 0.4358, 0.8758], ["O", 0.6666, 0.3044, 0.9597], ["Si", 0.6693, 0.1507, 0.9491], ["Si", 0.2536, 0.2498, 0.9412], ["O", 0.0574, 0.6941, 0.8922], ["O", 0.201, 0.4597, 0.8142], ["O", 0.8181, 0.8768, 0.6928], ["O", 0.8599, 0.6691, 0.9627], ["O", 0.4454, 0.5155, 0.7378], ["O", 0.4022, 0.3438, 0.6957], ["O", 0.5788, 0.2909, 0.831], ["O", 0.9388, 0.9571, 0.6458], ["O", 0.6625, 0.7624, 0.7391], ["O", 0.6701, 0.1318, 0.9149], ["Sc", 0.7207, 0.7065, 0.9409], ["O", 0.3116, 0.3632, 0.9147], ["Si", 0.9004, 0.0393, 0.8694], ["Si", 0.322, 0.1856, 0.6795], ["Si", 0.79, 0.1469, 0.71], ["O", 0.1838, 0.0714, 0.7877], ["O", 0.3161, 0.6895, 0.6474], ["O", 0.3502, 0.2015, 0.6454], ["Si", 0.4681, 0.9003, 0.7959], ["Sc", 0.0863, 0.4156, 0.9303], ["O", 0.4997, 0.9557, 0.7069], ["Sc", 0.5198, 0.848, 0.7386], ["O", 0.0406, 0.1253, 0.8505], ["O", 0.7937, 0.6795, 0.6496], ["O", 0.4992, 0.9896, 0.6465], ["O", 0.215, 0.8078, 0.7528]]}, "definitions": "The barrier for holes is the channel's valence edge less the insulator's, and that for electrons is the insulator's conduction edge less the channel's. By our own rule, the glass's valence edge passes over one filled level for every 20 anions, which in oxides usually puts it 0.2 to 0.7 eV under the highest, and with nitrogen can put it further. Its conduction edge passes over up to as many empty levels that are spread over fewer than ten atoms.", "run_times": ["r²SCAN and HSE06 on the channel's crystal (4 atoms): 11 s on 16 vCPUs (Intel Xeon).", "melt, quench and vibrations of the glass with PET-MAD, 6 runs (112 atoms): 978 to 3,005 s each on 4 vCPUs (AMD EPYC, Intel Xeon).", "r²SCAN relaxation of the glass in the DFT code, 6 runs (112 atoms): 117 to 459 s each on 16 vCPUs (AMD EPYC).", "levels of the glass in the DFT code, once with HSE06 and twice with dielectric-dependent PBE0, 6 runs (112 atoms): 226 to 379 s each on 16 vCPUs (AMD EPYC, Intel Xeon).", "melt and quench of the insulator on the channel with PET-MAD, 10 runs (289 atoms): 1,068 to 1,931 s each on 16 vCPUs (AMD EPYC, Intel Xeon).", "r²SCAN relaxation of the stack in the DFT code, 10 runs (379 atoms): 428 to 923 s each on 16 vCPUs (AMD EPYC, Intel Xeon)."]}